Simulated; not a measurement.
{"formula": "SrTaS3", "space_group": "Pnma", "property": "band gap", "method": {"name": "HSE06, without phonons or spin–orbit coupling", "program": "dft", "known_error": "In our tests HSE06 left no gap in two magnets that are measured to have one of about 1 eV or more."}, "notes": ["The calculation keeps the crystal's symmetry, so it could miss a gap that needs orbitals or charges to order, or atoms to pair.", "Spin–orbit coupling, which is left out, can open a gap in a partly filled 4d or 5d shell.", "An atomic sphere holds only a third to three quarters of a 4d or 5d ion's spin.", "The remaining notes are on the crystal's structure and ground state.", "r²SCAN can give a metal moments that are too large, or that the real one lacks, and can choose the wrong order."], "structure": {"cell": {"a": 8.369, "b": 3.661, "c": 13.865}, "sites": [["Sr", "4c", 0.0672, 0.25, 0.1724], ["Ta", "4c", 0.3457, 0.25, 0.9451], ["S", "4c", 0.2156, 0.25, 0.7905], ["S", "4c", 0.3317, 0.25, 0.5059], ["S", "4c", 0.4694, 0.25, 0.1085]], "relaxed_in": "r²SCAN", "starting_structure": "a calculated one from the Alexandria database"}, "values": {"band_gap_eV": 0.0, "sizes_of_the_largest_moments_within_atomic_spheres_μB": {"Ta": 0.23}}, "ground_state": {"method": "r²SCAN", "program": "dft", "energy_above_hull_meV_per_atom": 104, "band_gap_eV": 0.0, "band_gap_with_spin_orbit_eV": 0.0, "magnetic_order": "antiferromagnetic"}, "run_times": {"this_property": ["HSE06 single point with band energies, 2 runs (20 atoms, 32 k-points, bands at 5 k-points, spin-polarised): 77 s to 2.5 min each on 32 vCPUs (Intel Xeon).", "PBEsol+U single point, 2 runs (20 atoms, 8 k-points, spin-polarised): 10 to 15 s each on 4 vCPUs (Intel Xeon).", "PBEsol+U search for the lowest filling of the orbitals (20 atoms, 8 k-points, spin-polarised, light settings): 66 s on 4 vCPUs (Intel Xeon).", "Together these used 2.1 vCPU-hours."]}}